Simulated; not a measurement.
{"formula": "Hg2OI", "space_group": "C2/c", "property": "dielectric response", "method": {"name": "r²SCAN perturbation theory for the field, and r²SCAN+rVV10 finite displacements for the vibrations, at 0 K", "program": "dft", "known_error": "In our tests against measurements, in r²SCAN, electronic permittivities of main-group and closed-shell compounds were typically 4% too high (65 crystals), and static ones under 20 were 4% off (85, mostly measured at room temperature)."}, "notes": ["In our tests on crystals that have gaps under 1.5 eV and no Pb or Bi, the electronic permittivity was up to 40% off.", "The indices and the reflectance, at normal incidence, hold well below the gap and above the vibrations, and the polarisability is by Clausius and Mossotti's relation. A single permittivity is a mean over directions, and the single index and the reflectance follow from the mean electronic permittivity. The principal indices are listed lowest first, and the birefringence is their spread.", "Tensors have x along a and y in the plane of a and b, and a Born tensor is that of the atom at its site's listed position, with a row for each direction of the field. An element's sites are numbered in the structure's order.", "The listed frequencies are harmonic, at Γ and transverse, with each degenerate set given once. Stability away from Γ wasn't calculated.", "The values leave out spin–orbit coupling.", "The remaining notes are on the crystal's structure and ground state.", "The gap in r²SCAN+rVV10 is typically 20 to 30% too narrow, by our tests."], "caution": "Some of these results are doubtful; see the notes after them.", "structure": {"cell": {"a": 17.798, "b": 6.985, "c": 6.619, "beta": 101.97}, "sites": [["Hg", "8f", 0.0735, 0.161, 0.2772], ["Hg", "8f", 0.2477, 0.0978, 0.7251], ["O", "8f", 0.1966, 0.1453, 0.3359], ["I", "8f", 0.1115, 0.3293, 0.8157]], "relaxed_in": "r²SCAN+rVV10", "starting_structure": "a measured one from the Crystallography Open Database"}, "values": {"static_permittivity": 16.1, "electronic_permittivity": 7.08, "ionic_permittivity": 9.03, "refractive_index": 2.66, "principal_refractive_indices": [2.37, 2.667, 2.919], "birefringence": 0.549, "reflectance_below_the_gap": 0.206, "electronic_polarisability_Å3_per_formula_unit": 16.1, "static_permittivity_tensor": [[14.3, 0, -0.3], [0, 16.1, 0], [-0.3, 0, 18.0]], "electronic_permittivity_tensor": [[8.52, 0, -0.12], [0, 7.11, 0], [-0.12, 0, 5.62]], "born_charges_e": [{"site": "Hg1", "mean": 1.79, "tensor": [[2.63, -0.01, 0.17], [0, 1.45, -0.11], [0.1, -0.07, 1.28]]}, {"site": "Hg2", "mean": 2.6, "tensor": [[2.77, 0.28, -0.25], [0.06, 3.01, -0.28], [-0.12, -0.12, 2.03]]}, {"site": "O", "mean": -2.59, "tensor": [[-3.65, 0.2, -0.16], [0.12, -2.38, -0.03], [-0.18, 0.09, -1.75]]}, {"site": "I", "mean": -1.8, "tensor": [[-1.75, -0.29, 0.24], [-0.2, -2.09, -0.05], [0.2, -0.05, -1.56]]}], "infrared_active_frequencies_cm-1": [32, 33, 41, 49, 50, 56, 63, 64, 67, 73, 75, 90, 100, 137, 175, 253, 267, 415, 456, 482, 500], "permittivity_that_each_adds": [0.27, 0.47, 2.22, 0.01, 1.17, 0.05, 0.05, 1.93, 0.17, 0.01, 0.43, 0.1, 0.59, 0.2, 0.0, 0.52, 0.0, 0.01, 0.0, 0.59, 0.25], "other_optical_frequencies_cm-1": [21, 23, 34, 34, 36, 41, 48, 50, 53, 60, 67, 71, 75, 80, 91, 96, 154, 179, 242, 316, 412, 461, 485, 514], "highest_polar_longitudinal_frequency_cm-1": 531}, "ground_state": {"method": "r²SCAN+rVV10", "program": "dft", "energy_above_hull_meV_per_atom": 0, "magnetic_order": "none"}, "notes_on_the_results": {"notes": ["The least direct gap is only 1.29 eV in r²SCAN+rVV10, whose gaps are usually too narrow, so the electronic permittivity and the figures that grow with it may be too large. In our tests r²SCAN's ε∞ was 7% above measurement in GaAs, but 29% in Cu₂O, whose band edge has d states.", "Of the 9.03 that the ions add to the mean permittivity, 2.22 comes from the vibration at 41 cm⁻¹ (kinetic energy 72% I and 28% Hg), 1.93 from that at 64 cm⁻¹ (64% I and 36% Hg) and 1.17 from that at 50 cm⁻¹ (68% I and 31% Hg). The lowest vibration that adds 0.1 or more is at 32 cm⁻¹ (92% Hg), and adds 0.27. The polar vibrations' mean frequency, weighted by what each adds and taken over inverse squares, is 53 cm⁻¹.", "The lowest optical vibration's kinetic energy is 76% Hg and 22% I, and the highest one's 93% O.", "The structure's symmetry forbids piezoelectricity.", "The remaining notes are on the crystal's structure and ground state.", "An estimate puts this formula's other structure higher. It rests on a stored DFT result in the DFT code's r²SCAN+D4, shifted by a fit to the scale of the DFT code's r²SCAN+rVV10. Only the shift depends on a structure that a learned potential relaxed."]}, "run_times": {"this_property": ["r²SCAN+rVV10 finite-difference Γ-point phonons with their ground state (16 atoms, 60 k-points): 5.4 min on 16 vCPUs (Intel Xeon).", "r²SCAN DFPT permittivity and Born charges with their ground state (16 atoms, 60 k-points, further k-points of its own for the field's response): 1.9 min on 16 vCPUs (Intel Xeon).", "Together these used 2.0 vCPU-hours."]}}